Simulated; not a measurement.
{"formula": "CaMnP4O12", "space_group": "C2/c", "property": "band gap and magnetic moments under pressure", "method": {"name": "r²SCAN+U (U = 1.7 eV on Mn), from cells of slightly less and more volume with the shape and atoms relaxed, at 0 K", "program": "dft", "known_error": "In our tests of r²SCAN on nine mostly stiff crystals without moments, the gap's dE/d ln V was on average 1.0 eV from the measured one and its dE/dP 7 meV per GPa, though a soft crystal's error per GPa can be many times that, and those tests say nothing of a magnet's slopes."}, "notes": ["The remaining notes are on the crystal's structure and ground state.", "In our tests on oxides of divalent Mn or Ni, the gap in r²SCAN with a U was mostly too narrow, by up to 1.8 eV.", "r²SCAN+U can choose the wrong magnetic order, or give one to a crystal that really has none."], "caution": "Some of these results are doubtful; see the notes after them.", "values": {"gap_slope_with_pressure_meV_per_GPa": -92.2, "gap_slope_with_log_volume_eV": 4.45, "least_direct_gap_slope_with_log_volume_eV": null, "log_moment_slope_with_log_volume": 0.02, "hydrostatic_bulk_modulus_GPa": 48.2}, "structure": {"cell": {"a": 12.406, "b": 8.751, "c": 10.178, "beta": 119.22}, "sites": [["Ca", "4e", 0, 0.5453, 0.25], ["Mn", "4c", 0.25, 0.25, 0], ["P", "8f", 0.0041, 0.2224, 0.4726], ["P", "8f", 0.1902, 0.0034, 0.6933], ["O", "8f", 0.0393, 0.3596, 0.4189], ["O", "8f", 0.051, 0.2436, 0.9253], ["O", "8f", 0.0878, 0.1211, 0.1702], ["O", "8f", 0.1217, 0.1129, 0.5504], ["O", "8f", 0.2109, 0.4248, 0.8269], ["O", "8f", 0.2271, 0.0851, 0.8355]], "relaxed_in": "r²SCAN+U (U = 1.7 eV on Mn)", "starting_structure": "a calculated one from the Materials Project"}, "ground_state": {"method": "r²SCAN+U", "program": "dft", "energy_above_hull_meV_per_atom": 1, "band_gap_eV": 4.94, "magnetic_order": "antiferromagnetic"}, "notes_on_the_results": {"notes": ["With 2% less and more volume (steps of 0.02 in ln V), and the shape and atoms relaxed, in the same magnetic order, the pressure changes by +0.99 and −0.94 GPa, which is a bulk modulus of 48.2 GPa. Each 1% of volume changes a by 0.41%, b by 0.10% and c by 0.47%, and the angles too.", "The r²SCAN+U gap changes by −94 meV when squeezed and by +84 meV when stretched, so dE/d ln V is 4.45 eV and dE/dP is −92.2 meV per GPa.", "The least direct gap changes by −93 meV when squeezed and by +79 meV when stretched. Those make no single slope. The squeezed side alone gives a dE/d ln V of 4.67 eV and the stretched side 3.95, and neither counts as a result.", "The integral of the spin density's size, which is 0.28 μB per atom, changes by −0.03% when squeezed and by +0.03% when stretched, so d ln m/d ln V is 0.02."]}, "run_times": {"this_property": ["r²SCAN+U relaxation in a fixed cell, 9 runs (36 atoms, 84 k-points, spin-polarised): from 64 s (5 steps) to 2.8 min (8 steps) on 16 vCPUs (AMD EPYC), summing to 17 min.", "r²SCAN+U single point with band energies, 3 runs (36 atoms, 84 k-points, spin-polarised): from 45 s to 2.4 min (both of those: bands at 81 k-points) on 16 vCPUs, summing to 4.7 min.", "Together these used 5.8 vCPU-hours."]}}